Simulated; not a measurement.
{"formula": "La[B(OH)4](SO4)·H2O", "space_group": "P-1", "property": "orbital make-up of the electronic states", "method": {"name": "r²SCAN+rVV10, with Löwdin's projections of the states", "program": "our DFT code", "known_error": "In our tests on 61 crystals, our DFT code and VASP agreed within 0.05 eV on a centre and 1 point on a share nine times in ten, but another choice of orbitals often changes a share by 10 to 60% of itself, and typically moves a centre by 0.1 eV, or by 0.3 for an early metal's d and 0.7 for a metal's p."}, "notes": ["Our DFT code projects the states on free atoms' orbitals, made orthogonal by Löwdin's method, and our own script averages over energy, so counts and shares are approximate.", "A shell's centre is the mean energy of the middle 80% of its filled states, over all its element's atoms, and its marks are the means around their 10% and 90% points. Its count includes its share of the bonds, so a formally empty shell has one too.", "What a shell has below the lowest energy that is counted, as in the 2s bands of N, O and F, is left out, so its count can be short.", "Energies are from the valence-band top, and states are counted down to −12 eV. A shell may have gaps between its marks, so its centre is a mean and needn't be a level. Weight in a distant band can pull a mark far out, and the centre too.", "The shares of the highest filled and the lowest empty state are means over any states that are degenerate with them. Those within 0.3 eV can differ, since a flatter band nearby can outweigh that state.", "The rest of the states lies in shells that aren't named, such as most elements' outer s, or in no orbital, as between the atoms. Most metals' empty p shells aren't projected on, so their neighbours' counts and shares take in part of that weight.", "The d shell of La is wide enough to take in part of the neighbours' states, so its weight in the filled states can be too high.", "The f shell of La is empty in the free atom, so its count is mixed in from other states, and its weight in the filled states depends much on the projection.", "r²SCAN puts the empty f levels of La too low, so their share of the lowest empty states can be too high.", "The remaining notes are on the crystal's structure and ground state.", "The gap in r²SCAN+rVV10 is typically 20 to 30% too narrow, by our tests."], "structure": {"cell": {"a": 6.281, "b": 6.808, "c": 8.569, "alpha": 81.69, "beta": 77.11, "gamma": 87.08}, "sites": [["La", "2i", 0.099, 0.1916, 0.2678], ["H", "2i", 0.0193, 0.7483, 0.0723], ["H", "2i", 0.162, 0.4118, 0.8989], ["H", "2i", 0.2857, 0.0685, 0.803], ["H", "2i", 0.3541, 0.5207, 0.6867], ["H", "2i", 0.4396, 0.7784, 0.9885], ["H", "2i", 0.4634, 0.1869, 0.489], ["B", "2i", 0.3998, 0.7857, 0.7563], ["S", "2i", 0.2376, 0.7224, 0.3159], ["O", "2i", 0.0965, 0.8348, 0.4399], ["O", "2i", 0.1072, 0.2872, 0.9653], ["O", "2i", 0.1321, 0.5372, 0.3106], ["O", "2i", 0.2342, 0.9455, 0.7827], ["O", "2i", 0.246, 0.8556, 0.1592], ["O", "2i", 0.2636, 0.6193, 0.7445], ["O", "2i", 0.4255, 0.1712, 0.3877], ["O", "2i", 0.4561, 0.6891, 0.349], ["O", "2i", 0.4789, 0.2547, 0.1153]], "relaxed_in": "r²SCAN+rVV10", "starting_structure": "a calculated one from the Open Quantum Materials Database"}, "values": {"filled_shells": {"La 5d": {"electrons_per_atom": 1.1, "centre_eV": -3.29, "lower_mark_eV": -6.9, "upper_mark_eV": -0.8}, "La 4f": {"electrons_per_atom": 0.2, "centre_eV": -2.2, "lower_mark_eV": -5.8, "upper_mark_eV": -0.3}, "H 1s": {"electrons_per_atom": 0.4, "centre_eV": -6.23, "lower_mark_eV": -8.0, "upper_mark_eV": -3.8}, "B 2p": {"electrons_per_atom": 1.1, "centre_eV": -4.94, "lower_mark_eV": -7.4, "upper_mark_eV": -3.1}, "S 3p": {"electrons_per_atom": 1.2, "centre_eV": -5.94, "lower_mark_eV": -6.4, "upper_mark_eV": -3.9}, "O 2p": {"electrons_per_atom": 4.9, "centre_eV": -2.8, "lower_mark_eV": -6.9, "upper_mark_eV": -0.4}}, "shares_within_0.3_eV_of_the_valence_band_top_percent": {"O 2p": 98, "the rest": 1}, "shares_within_0.3_eV_of_the_conduction_band_bottom_percent": {"La 4f": 96, "La 5d": 2, "O 2p": 1, "the rest": 1}, "shares_of_the_highest_filled_state_percent": {"O 2p": 98, "the rest": 1}, "shares_of_the_lowest_empty_state_percent": {"La 4f": 97, "La 5d": 1, "O 2p": 1, "the rest": 1}}, "ground_state": {"method": "r²SCAN+rVV10", "program": "our DFT code", "energy_above_hull_meV_per_atom": 0, "magnetic_order": "none"}, "run_times": {"this_property": ["Our DFT code, r²SCAN+rVV10 single point with density of states (36 atoms, 48 k-points, 567-point k-mesh for the density of states): 78 s on 16 vCPUs (AMD EPYC)."]}}